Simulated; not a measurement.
{"formula": "CaMoO3", "space_group": "P2_1/c", "property": "altermagnetism and spin splitting", "method": {"name": "r²SCAN+U (U = 2.7 eV on Mo)", "program": "dft", "known_error": "Its classing of a given order agreed with a second analysis for all 137 antiferromagnets in our tests, and r²SCAN overstated the largest splitting by 40% in the one metal that we set against photoemission (Yang et al., arXiv:2405.12575)."}, "notes": ["In the calculated order, spins are parallel out to 3.86 Å, and opposed in all of the Mo1–Mo1 pairs at 3.95 Å and in all of the Mo2–Mo2 pairs at 3.95 Å. An element's sites are numbered as they come in the structure. The real crystal's pattern can be another.", "A mean splitting is over a k-mesh with points where symmetry allows no splitting, which in our tests made it typically 5% too low, and can hide most of a small one.", "The search can miss an order that alternates from cell to cell, which would be no altermagnet. In our tests on 166 altermagnets that such a search had put below all other sorts of order, a missed one cut that lead by over 25% in a quarter of them, and lay below the altermagnet in two.", "The remaining notes are on the crystal's structure and ground state.", "The gap in r²SCAN+U may be too narrow, but a U on Mo or W can also open a gap in a crystal that is really a metal.", "r²SCAN+U can choose the wrong magnetic order, or give one to a crystal that really has none."], "values": {"is_altermagnet": true, "largest_spin_moment_within_a_sphere_μB": 1.05, "wave_type": "d", "mean_splitting_in_the_top_1_eV_of_filled_states_eV": 0.016, "mean_splitting_in_the_bottom_1_eV_of_empty_states_eV": 0.022, "largest_splitting_in_those_filled_states_eV": 0.088, "is_clearly_below_other_sorts_of_order": true, "best_other_order_less_best_altermagnet_meV_per_magnetic_atom": 14}, "structure": {"cell": {"a": 7.711, "b": 5.466, "c": 5.692, "beta": 89.97}, "sites": [["Ca", "4e", 0.2502, 0.0164, 0.4458], ["Mo", "2a", 0, 0, 0], ["Mo", "2b", 0.5, 0, 0], ["O", "4e", 0.0486, 0.2037, 0.6957], ["O", "4e", 0.2503, 0.5951, 0.5308], ["O", "4e", 0.4482, 0.1933, 0.709]], "relaxed_in": "r²SCAN+U (U = 2.7 eV on Mo)", "starting_structure": "a calculated one from the Alexandria database"}, "ground_state": {"method": "r²SCAN+U", "program": "dft", "energy_above_hull_meV_per_atom": 0, "magnetic_order": "antiferromagnetic"}, "notes_on_the_results": {"notes": ["It is an altermagnet, of d-wave type. No translation or inversion takes one spin's atoms to the other's, but a twofold screw rotation does. So the two spins' bands are split, with a sign that changes across two surfaces through Γ. Of the orders that were searched, the best that isn't an altermagnet lies 14 meV per Mo higher. That compares the best order of each sort on the structure and k-points of the search's rougher runs, and so leaves out what each gains by relaxing.", "The splittings leave out spin–orbit coupling, and are between each band and the same band of the other spin at its k-point. The largest splitting found in the top 1 eV of the filled states is 0.088 eV, between −0.41 and −0.33 eV from the valence top, at a point near k = (0.17, 0.25, 0.25). Bands are paired in order of energy, which understates a splitting where they cross. Here k is in the reciprocal axes of the conventional cell.", "The remaining notes are on the crystal's structure and ground state.", "The crystal's structure is within 0.1 Å of space group Pnma."]}}